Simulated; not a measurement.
{"film": "amorphous Na₂Si₂O₅", "guest": "Al", "method": "Plane-wave PAW DFT in our DFT code, at Γ, in fixed periodic cells with one added atom of the guest. Many starts were proposed by a learned potential, and r²SCAN found every structure here, with a cutoff of 330 eV, coarse grids and a held total spin. Energies are single points at those structures, with a free spin and the program's search for lower electronic states, in r²SCAN, r²SCAN+rVV10 and PBEsol at 570 eV, and in HSE06 and DD-PBE0 at 510 eV. (The cutoffs are smooth, and the program's warnings quote their upper ends, 10% higher.) Another method may prefer another site, spin or path than r²SCAN's. DD-PBE0 is PBE0 with 1/ε∞ of exact exchange, here 0.44. A full shell with a wide gap was tested for a magnetic state only in r²SCAN. There is no spin–orbit coupling, and no thermal or zero-point term. A cell's highest filled and lowest empty Kohn–Sham levels are given where they lie at the guest, shifted for its images, which can put them outside the gap.", "cells": "The film is modelled by 6 periodic cells, with no surface, which were chosen from 8 for a low energy, a wide gap and few dangling bonds. First the learned potential PET-MAD-S 1.6 quenched them from the melt at a median rate of about 70 K/ps, with springs to keep hot anions from pairing. r²SCAN, in an earlier build of our DFT code, then aged each by keeping whichever of over 100 local disturbances lowered it, and r²SCAN+rVV10 relaxed it to zero stress. This record uses 2 of them.", "check_against_measurements": "We found no measured energy of solution or charge level to check these against. Ten ions' bonds in silica, two silicate glasses and As₂Se₃ were a mean of 3.7% from those in X-ray absorption, and mostly too long, which missed our mark of 3%. The measured ions have compensating charges nearby, which these lack, and six are in a glass of another composition.", "known_errors": "Cells scatter by a median 0.14 eV, and in 10 trials another seed's first search moved the stablest energy by a mean of 0.15 eV (each about 6% of a typical one), and at worst by 0.65 eV. In cells four times as large, 9 energies at charge +1 moved by a mean of 0.02 eV (about 1%), 16 at +2 by 0.10 eV (2%), and 10 at higher charges by 0.25 eV (5%), and at worst by 0.53 eV. About a tenth of charged sites have a potential that is centred away from the guest, and can be further off. VASP's r²SCAN, at the same structures, differed from 21 energies of solution by a mean of 0.04 eV (1.5%). A search twice as hard found a site over 0.1 eV lower for 16 of 81 charges, and ended that much higher for 3. Real films have rarer and deeper sites, and other defects, than a few small cells do, and their density may differ.", "film_alone": {"atoms_in_a_cell": {"Na": 24, "O": 60, "Si": 24}, "density_g_per_cm3": 2.49, "r²SCAN_permittivity_at_Γ_as_a_median_of_three_cells": {"static": 5.92, "optical": 2.27}, "gap_at_Γ_eV": {"r²SCAN": 4.28, "r²SCAN+rVV10": 4.16, "PBEsol": 3.69, "HSE06": 5.36, "DD-PBE0": 8.0}}, "definitions": "An energy of solution is that of moving one atom from its own crystal (fcc Al, relaxed in each semilocal method on a dense mesh), or from the vacuum, to the lowest site found in a cell. Any electrons go to or from the middle of that method's gap. A real contact sets another Fermi level, and each eV higher adds the charge × 1 eV, so a negative energy needn't mean that the metal dissolves. A charge is the whole cell's, and needn't be the guest's oxidation state. Its images are corrected by Kumagai and Oba's scheme. Charges from 0 to +3 were tried. A learned potential relaxed over 100 starts in a cell, in its voids and its bonds, and at each charge r²SCAN relaxed the lowest few and some others. In cell 1 r²SCAN also started from low sites found there for Ru, W and Ir. In cell 2 r²SCAN also started from low sites found there for Co, Mn and Ti. The guest replaces no atom, so a slow reaction with the film could end lower. A charge has values only if r²SCAN leaves no loose electron, hole or spin in the film in at least half of the cells, though the film's own bonds may take up or give a pair of electrons. A level under 0 or over the gap lies in a band. Two of the film's atoms count as bonded up to 0.33 Å over their covalent radii's sum, unless both are Si, Ge, B or P and they share two or more N, O or C neighbours. A bond is listed as broken or made only if their distance also changes by over 0.5 Å, and a metal's contacts with metals, Si or Ge aren't listed.", "references'_moments_μB": {"the_free_atom": 1.0}, "methods_agree_on": {"the_sign_from_its_crystal": true, "the_sign_from_the_free_atom": true}, "doubts": ["Some of these results are doubtful; see the notes after them."], "notes_on_the_results": {"doubts": ["At charge 0 in cell 1, in r²SCAN, r²SCAN+rVV10, PBEsol, HSE06 and DD-PBE0, an electron lies in the film, away from the guest.", "At charge +1 in cell 1, in r²SCAN, r²SCAN+rVV10, PBEsol, HSE06 and DD-PBE0, an electron lies in the film, away from the guest.", "At charge +1 in cell 1, the program questions the state or energy in HSE06 and DD-PBE0 (gap_may_close).", "At charge +1, the cells' sites rank quite differently in DD-PBE0 than in r²SCAN, so the mean there is probably too high, and its levels unsure."]}, "run_times": ["the guest's starting places, by geometry alone, 2 runs: 8 s each on 4 vCPUs (AMD EPYC).", "relaxations with a learned potential, and not DFT, 16 runs (109 atoms): 8 to 55 s each on one shared H100.", "relaxations at each charge, in r²SCAN at the searches' cutoff, in our DFT code, 2 runs (109 atoms): 931 to 1,263 s each on 8 vCPUs (AMD EPYC).", "relaxations at each charge, in r²SCAN at the searches' cutoff, in our DFT code, 8 runs (109 atoms): 59 to 201 s each on 4 vCPUs (AMD EPYC, AMD EPYC 9755, Intel Xeon).", "single points in r²SCAN, then r²SCAN+rVV10, then PBEsol, with the search for lower states, in our DFT code, 8 runs (108 to 109 atoms): 43 to 301 s each on 8 vCPUs (AMD EPYC, AMD EPYC 9755, Intel Xeon).", "single points in HSE06, then DD-PBE0, with the search for lower states, in our DFT code, 4 runs (108 to 109 atoms): 13 to 40 s each on one H200.", "relaxations of the film with the guest taken out, in r²SCAN at the searches' cutoff, in our DFT code, 3 runs (108 atoms): 312 to 709 s each on 4 vCPUs (AMD EPYC 9755, Intel Xeon).", "single points in r²SCAN, with the search for lower states, in our DFT code, 3 runs (108 atoms): 76 to 313 s each on 8 vCPUs (AMD EPYC 9755, Intel Xeon).", "single points in HSE06, then DD-PBE0, with the search for lower states, in our DFT code, 4 runs (109 atoms): 16 to 31 s each on one H100.", "the free atom in r²SCAN, in our DFT code (1 atoms): 227 s on 8 vCPUs (AMD EPYC).", "the free atom in r²SCAN+rVV10, in our DFT code (1 atoms): 298 s on 8 vCPUs (AMD EPYC).", "the free atom in PBEsol, in our DFT code (1 atoms): 52 s on 8 vCPUs (AMD EPYC).", "the free atom in HSE06, in our DFT code (1 atoms): 107 s on 8 vCPUs (AMD EPYC).", "the free atom in DD-PBE0, in our DFT code (1 atoms): 129 s on 8 vCPUs (AMD EPYC).", "the guest's own crystal, relaxed in r²SCAN, in our DFT code (1 atoms): 9 s on 8 vCPUs (AMD EPYC).", "the guest's own crystal, relaxed in r²SCAN+rVV10, in our DFT code (1 atoms): 8 s on 8 vCPUs (AMD EPYC).", "the guest's own crystal, relaxed in PBEsol, in our DFT code (1 atoms): 6 s on 8 vCPUs (AMD EPYC)."]}